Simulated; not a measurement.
{"formula": "BaS", "space_group": "Fm-3m", "property": "an insulator's onset of absorption, refractive index and limiting solar efficiency", "method": {"name": "an absorption spectrum, starting from the crystal as relaxed in r²SCAN+rVV10", "program": "dft", "settings": {"gap": "G0W0", "wavelength": 589, "thickness": 500}, "run_in": "r²SCAN+rVV10", "by_quantity": ["optical gap: r²SCAN+rVV10 with independent particles and G₀W₀'s gap, where absorption reaches 1 per μm; by direct transitions alone, 0.14 eV above the indirect gap", "band gap: G₀W₀ from r²SCAN", "birefringence: r²SCAN+rVV10 with independent particles and G₀W₀'s gap, at 589 nm; in size", "birefringence: r²SCAN+rVV10 with independent particles and G₀W₀'s gap, at long wavelengths; in size", "electronic permittivity: r²SCAN+rVV10 with independent particles and G₀W₀'s gap", "refractive index: r²SCAN+rVV10 with independent particles and G₀W₀'s gap, at 589 nm", "refractive index: r²SCAN+rVV10 with independent particles and G₀W₀'s gap, at long wavelengths"], "in_general": "Direct transitions are summed as independent particles, usually on r²SCAN's bands, and all are moved by one shift, to the chosen method's least direct gap. Excitons, local fields, phonons and spin–orbit coupling are left out. Abbe numbers are typically a quarter too high, and absorption near the edge is often only half the measured. The DFT code gives the shifted dielectric function and the gap's transitions, from few k-points, since it interpolates by k·p theory. Our own scripts work out the absorption, indices, Kane energy and a film's limiting efficiency under NREL's ASTM G173 spectrum.", "caveats": ["A shift to G₀W₀'s gap, with no excitons to draw the absorption back down, tends to make the index and its dispersion too low, most where the gap is wide."]}, "notes": ["A shift to G₀W₀'s gap, with no excitons to draw the absorption back down, tends to make the index and its dispersion too low, most where the gap is wide. Our tests of the index and the Abbe number were with HSE06's gap."], "structure": {"cell": {"a": 6.392}, "sites": [["Ba", "4a", 0, 0, 0], ["S", "4b", 0.5, 0.5, 0.5]], "relaxed_in": "r²SCAN+rVV10", "starting_structure": "a measured one from the Crystallography Open Database"}, "values": {"photon_energy_at_which_absorption_reaches_1_per_μm_in_eV": "4.01 (by direct transitions alone, 0.14 eV above the indirect gap)", "height_of_the_onset_of_absorption_above_the_band_gap_in_eV": 0.14, "Kane_energy_of_the_transition_across_the_least_direct_gap_in_eV": 2.24, "spread_of_the_onset_of_absorption_between_polarisations_in_eV": 0, "absorption_coefficient_at_589_nm_in_per_μm": 0, "limiting_solar_efficiency_of_a_film_500_nm_thick_in_%": 0.0, "refractive_index_at_589_nm": 2.08, "refractive_index_at_589_nm_if_that_lies_below_the_direct_gap": 2.08, "long-wave_refractive_index_by_independent_particles": 2.02, "electronic_permittivity_by_independent_particles": 4.08, "birefringence_at_589_nm": 0, "birefringence_at_589_nm_if_that_lies_below_the_direct_gap": 0, "long-wave_birefringence_by_independent_particles": 0, "Abbe_number": 21.9, "band_gap_by_G₀W₀_to_which_the_spectrum_is_moved_in_eV": 3.87}, "notes_on_the_results": {"notes": ["Optical spectrum by independent particles, in the DFT code with r²SCAN+rVV10, without excitons, local fields, phonons or spin–orbit coupling. Every transition is moved up by 1.40 eV, which makes the least direct gap the same as in G₀W₀ from r²SCAN, 4.01 eV. The band gap in G₀W₀ from r²SCAN is 3.87 eV, and without phonons nothing is absorbed between the two.", "The transition across r²SCAN+rVV10's least direct gap, at X, is allowed: its Kane energy 2|p|²/m is 2.24 eV, as a mean over polarisations. That is summed over the 2 transitions within about 0.03 eV of the lowest.", "Averaged over polarisations, absorption reaches 1 per μm (10⁴ cm⁻¹) at 4.01 eV, which is 0.14 eV above the band gap of 3.87 eV, and 10 per μm at 4.19 eV. At 589 nm (2.10 eV) there is none.", "Up to 11 eV, the mean ε₂ has peaks of 7.0 at 7.7 eV, 7.5 at 8.6 eV and 5.5 at 9.5 eV.", "With the ions held, the mean permittivity is 4.08 in the static limit, for a long-wave index of 2.02. At 589 nm the refractive index is 2.08. The index rises by 0.0495 from 656 to 486 nm, for an Abbe number of 21.9.", "So wide a gap takes little sunlight: a film 500 nm thick would have a limiting efficiency of 0.0%."]}, "run_times": {"this_calculation": ["G₀W₀@r²SCAN quasiparticle energies with their ground state, 5 runs (2 atoms): from 2 s (2×2×2 k-mesh, 156 bands, 100 eV screening cutoff) to 94 s (2×2×2 k-mesh, 1,194 bands, 400 eV screening cutoff) on 4 vCPUs (Intel Xeon), summing to 2.2 min.", "G₀W₀@r²SCAN quasiparticle energies with their ground state (2 atoms, 2×2×2 k-mesh, 2,187 bands, 600 eV screening cutoff): 3.2 min on 16 vCPUs (Intel Xeon).", "r²SCAN+rVV10 single point with band energies (2 atoms, 5×5×5 k-mesh, bands at 7 k-points): 2 s on 4 vCPUs (AMD EPYC).", "r²SCAN+rVV10 single point with independent-particle optics, 2 runs (2 atoms, 6×6×6 k-mesh): 11 s (1 k-point for the optics, 11 empty bands) and 31 s (18 empty bands) on 4 vCPUs (Intel Xeon).", "Together these used 63 vCPU-minutes."]}}